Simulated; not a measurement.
{"subject": "Diffusion of one S adatom on bare InAs(110)", "series": ["Adatoms on bare InAs(110), in which the adatom changes", "S adatoms on bare faces of compounds and semiconductors, in which the substrate changes"], "substrate": "The cell has In₃₀As₃₀ and one adatom, in 12.90 × 12.16 Å at 90°, and is 24.6 Å high. The slab was cut from the bulk crystal, with 5 atomic layers and a bare, relaxed back. The lowest 2 are held. Its lattice constants are r²SCAN+rVV10's. The clean slab was relaxed in each semilocal method, also from one random shake, which found nothing lower by over 0.02 eV.", "method": {"r²SCAN+rVV10": "Plane-wave PAW in the DFT code, with a cutoff of 450 eV (the middle of a smooth one), 2 × 2 k-points shifted off Γ, Gaussian smearing of 0.01 eV extrapolated to zero, and a dipole correction. Spin is collinear, with a free moment. Each site and saddle is converged to 0.03 eV/Å on DFT's own forces, and each saddle's DFT curvature along its path is negative or nearly zero, unless a doubt says otherwise. Forces had an SCF tolerance of 1e-6 eV an atom, which is looser than the default. Each energy had the default, and the program's search for lower electronic states.", "rev-vdW-DF2": "Converged in the same way in the same cell, with a cutoff of 420 eV. Its points began at r²SCAN+rVV10's, and it had no search of its own for other sites or paths.", "PBEsol": "Converged in the same way in the same cell, with a cutoff of 420 eV. Its points began at r²SCAN+rVV10's, and it had no search of its own for other sites or paths.", "HSE06+D3(BJ)": "Single points on r²SCAN+rVV10's structures, at 420 eV, with the search for lower electronic states. D3 has its published weights, under which its coefficients can jump along a path, so the barriers are HSE06's without it. Only each route's highest saddle was repeated.", "search": "The learned potential PET-MAD-S v1.6.0, corrected to this case's 45 r²SCAN+rVV10 points, proposed the structures. From 16 unlike places it found 3 sites and traced 8 paths between sites. Exchange with the surface's atoms isn't covered. Every energy here is DFT's, but which sites a saddle joins, and the stability of each point in other directions, rest on that corrected potential. One more round let routes stop at minima beneath the surface that lie above the lowest site, and gave no clearly lower route on the corrected potential.", "left_out": "The energies have no zero-point or thermal part, and no spin–orbit coupling. The cell is neutral, and the surface has no defects but those named."}, "known_errors": ["Against 87 measured barriers on flat faces, mostly of metals, r²SCAN+rVV10's median error is 26% (0.08 eV), more often too high than too low, which misses our mark of 20%. Between cases that share an adatom or a substrate and differ by over 0.1 eV, it has the right order in 169 of 186 pairs, with a mean error of 47% of the mean difference. The measurements have errors too, and those of different laboratories sometimes differ severalfold. Only 9 of them aren't on metals (Ge(001), Si(001), TiO2(110), graphene), and there the median error is 31% (0.09 eV), or 26% in PBEsol.", "Against 26 measured adsorption energies of metal atoms, nearly all on metals, r²SCAN+rVV10's median error is 26% (0.53 eV; always guessing the measured median gives 15%), and it binds too strongly in 21. That misses our mark of 10%.", "A harder search from other starts, begun on another potential, was made for 19 random cases of this sort (4 slower ones, on the less symmetric faces above all, had not ended, and may do worse). It changed 1 of 18 barriers by over 0.03 eV (+0.12 eV), and 3 more had a value in only one of the searches. Rearranged structures are only met by chance, and it met one over 0.1 eV below the usual search's lowest in 4 of those cases. In one its lowest site was 0.1 eV (3%) lower.", "Thicker or wider slabs of this sort weren't tried with an adatom."], "meanings": "An adsorption energy is from the clean slab and the free atom, and is negative where the atom binds. A barrier for hopping is the highest saddle on the lowest route that was found from the adatom's lowest site to a copy of it, less that site's energy. A structure counts as rearranged, and not as a site, if an atom of the slab has left its place, or if the adatom lies over 2 Å below where it would touch the slab from above (by covalent radii).", "doubts": ["Some of these results are doubtful; see the notes after them."], "energies_eV": {"barrier for hopping, in the easiest direction": {"r²SCAN+rVV10": 0.821, "rev-vdW-DF2": 0.819, "PBEsol": 0.756, "HSE06": 0.795}, "barrier for hopping, in any other direction": {"r²SCAN+rVV10": 1.208, "rev-vdW-DF2": 0.857, "PBEsol": 0.912, "HSE06": 1.367}, "adsorption energy": {"r²SCAN+rVV10": -3.122, "rev-vdW-DF2": -3.185, "PBEsol": -3.424, "HSE06+D3(BJ)": -3.141}}, "agreement_between_methods": ["The barrier for hopping spans 0.065 eV among these 4 methods, or 8% of their mean size.", "The adsorption energy spans 0.302 eV among these 4 methods, or 9% of their mean size.", "They agree on the sign of each energy that more than one of them gives."], "rates_per_second": {"about": "At 25, 100, 250 and 400 °C, for crossing one copy of that saddle from the site that its barrier counts from, by transition-state theory with no tunnelling or recrossing. Every method takes r²SCAN+rVV10's prefactors, which treat the adatom alone, on a held slab, as a quantum harmonic oscillator. The prefactors haven't been checked against measurements, and an error of 0.1 eV in a barrier changes a rate 49-fold at 25 °C and 5.6-fold at 400 °C.", "hopping, in the easiest direction": {"prefactor": "8.8e12, 8.6e12, 8.5e12, 8.5e12 (from vibrations of 2.5, 8.6 and 8.8 THz at the site, and 2.2 and 10.3 THz across the saddle)", "r²SCAN+rVV10": "1.2e-1, 7.1e1, 1.0e5, 6.0e6", "rev-vdW-DF2": "1.3e-1, 7.5e1, 1.1e5, 6.2e6", "PBEsol": "1.5e0, 5.3e2, 4.4e5, 1.9e7", "HSE06": "3.2e-1, 1.6e2, 1.9e5, 9.4e6", "fastest_over_slowest": "13, 7.5, 4.2, 3.1"}, "hopping, in any other direction": {"prefactor": "7.1e12, 6.8e12, 6.6e12, 6.5e12 (from vibrations of 2.5, 8.6 and 8.8 THz at the site, and 5.3 and 5.5 THz across the saddle)", "r²SCAN+rVV10": "2.7e-8, 3.3e-4, 1.5e1, 5.9e3", "rev-vdW-DF2": "2.3e-2, 1.8e1, 3.7e4, 2.5e6", "PBEsol": "2.7e-3, 3.3e0, 1.1e4, 9.7e5", "HSE06": "5.5e-11, 2.3e-6, 4.5e-1, 3.8e2", "fastest_over_slowest": "4.2e8, 7.7e6, 8.2e4, 6.6e3"}}, "routes_in_r²SCAN+rVV10": {"barrier for hopping, in the easiest direction": "The route runs across the [1-10] chains. On the corrected potential the route has 2 moves, of 2.2 and 3.9 Å, and advances by (0.0, -6.1) Å.", "barrier for hopping, in any other direction": "The route runs along the [1-10] chains. On the corrected potential the route has 4 moves, of 2.2, 3.4, 2.2 and 0.8 Å, and advances by (-4.3, 0.0) Å."}, "sites_and_saddles_in_r²SCAN+rVV10": {"lowest site": {"nearest_neighbours_A": "1 As at 2.29, 1 In at 2.42", "height_over_the_clean_slab's_outermost_atom_A": 0.82, "most_displaced_atom_of_the_slab": "As, by 0.46 Å", "adatom's_Bader_charge_e": -0.75, "adatom's_Hirshfeld_moment_muB": 0.0, "highest_filled_and_lowest_empty_level_at_the_sampled_k_points_from_the_vacuum_eV": {"r²SCAN+rVV10": [-5.5, -3.88], "HSE06+D3(BJ)": [-5.69, -3.72]}, "atoms_around_the_adatom_A": "S 0.00 0.00 0.00; As -0.77 2.06 -0.64; In 1.98 0.20 -1.38; In -2.80 0.69 -1.54; As 1.76 -1.47 -3.34; In -0.43 -2.93 -3.08; As -2.57 -1.35 -3.16"}, "saddle of the hop in the easiest direction": {"energy_over_the_lowest_site_eV": 0.821, "nearest_neighbours_A": "1 As at 2.17", "height_over_the_clean_slab's_outermost_atom_A": 1.42, "most_displaced_atom_of_the_slab": "As, by 0.58 Å", "adatom's_Bader_charge_e": -0.71, "adatom's_Hirshfeld_moment_muB": 0.0, "highest_filled_and_lowest_empty_level_at_the_sampled_k_points_from_the_vacuum_eV": {"r²SCAN+rVV10": [-5.19, -4.06], "HSE06+D3(BJ)": [-5.41, -3.91]}, "adatom's_rough_share_of_the_motion_along_the_path": 0.59, "atoms_around_the_adatom_A": "S 0.00 0.00 0.00; As -0.82 -0.63 -1.91; In 1.54 -1.63 -2.05; As 3.57 -0.24 -1.37; In -0.86 1.10 -3.89; In -3.20 -1.73 -2.14"}, "saddle of the hop in another direction": {"energy_over_the_lowest_site_eV": 1.208, "nearest_neighbours_A": "2 As at 2.52, 1 In at 2.74, 1 In at 3.28", "height_over_the_clean_slab's_outermost_atom_A": 0.72, "most_displaced_atom_of_the_slab": "In, by 0.71 Å", "adatom's_Bader_charge_e": -0.61, "adatom's_Hirshfeld_moment_muB": 0.0, "highest_filled_and_lowest_empty_level_at_the_sampled_k_points_from_the_vacuum_eV": {"r²SCAN+rVV10": [-5.25, -4.68], "HSE06+D3(BJ)": [-5.33, -4.51]}, "adatom's_rough_share_of_the_motion_along_the_path": 0.52, "atoms_around_the_adatom_A": "S 0.00 0.00 0.00; As -1.98 -1.37 -0.76; As 1.98 -1.37 -0.76; In 0.00 2.49 -1.15; In 0.00 -2.92 -1.49; As 0.00 1.19 -3.40; In -2.11 -0.32 -3.21; In 2.11 -0.32 -3.21"}, "other site 1": {"energy_over_the_lowest_site_eV": 0.236, "nearest_neighbours_A": "1 As at 2.23, 1 In at 2.77", "height_over_the_clean_slab's_outermost_atom_A": 0.84, "most_displaced_atom_of_the_slab": "In, by 0.82 Å", "adatom's_Bader_charge_e": -0.72, "adatom's_Hirshfeld_moment_muB": 0.0, "highest_filled_and_lowest_empty_level_at_the_sampled_k_points_from_the_vacuum_eV": {"r²SCAN+rVV10": [-5.43, -4.09]}, "atoms_around_the_adatom_A": "S 0.00 0.00 0.00; As 0.26 -1.88 -1.17; In -1.29 2.09 -1.28; In 0.46 -0.69 -3.54; As -1.70 0.75 -3.47; As 0.53 3.94 -0.78; In 2.68 2.68 -1.49; In -1.96 -3.31 -1.54"}}, "clean_surface": {"band_edges_on_a_Γ_centred_2x2_mesh_from_the_vacuum_eV": {"r²SCAN+rVV10": [-5.1, -4.14], "HSE06+D3(BJ)": [-5.23, -3.97]}, "the_same_at_the_k_points_of_the_adatom's_runs,_which_can_miss_the_edges": {"r²SCAN+rVV10": [-5.4, -3.71], "HSE06+D3(BJ)": [-5.54, -3.54]}}, "free_atom": {"moment_muB": {"r²SCAN+rVV10": 2.0, "rev-vdW-DF2": 2.0, "PBEsol": 2.0, "HSE06+D3(BJ)": 2.0}}, "notes_on_the_results": {"doubts": ["At the other site 1 an atom far from the adatom has moved by 0.5 Å, so its energy probably depends on the cell's size."]}, "run_times": ["r²SCAN+rVV10 relaxation of a clean slab (60 atoms): 108 s on 16 vCPUs (AMD EPYC).", "search for sites and paths on the learned potential PET-MAD-S v1.6.0 (61 atoms): 235 s on 8 vCPUs (AMD EPYC).", "r²SCAN+rVV10 single points that steer the search in the DFT code, 11 runs (61 atoms): 12 to 25 s each on one H100.", "search for sites and paths on the learned potential PET-MAD-S v1.6.0, corrected to the DFT points so far, 4 runs (61 atoms): 326 to 482 s each on 8 vCPUs (AMD EPYC, Intel Xeon).", "r²SCAN+rVV10 points that settle a minimum, and its search for lower states, in the DFT code, 2 runs (61 atoms): 31 s each on one H100.", "r²SCAN+rVV10 points that settle a saddle, and its search for lower states, in the DFT code, 3 runs (61 atoms): 34 to 205 s each on one H100.", "r²SCAN+rVV10 single point of a clean slab, with the search for lower states, in the DFT code (60 atoms): 151 s on 16 vCPUs (AMD EPYC).", "r²SCAN+rVV10 states of a free atom in the DFT code (1 atoms): 236 s on 8 vCPUs (AMD EPYC).", "r²SCAN+rVV10 single point of a clean slab, for its band edges, in the DFT code (60 atoms): 16 s on one H200.", "r²SCAN+rVV10 single points for the adatom's vibrations in the DFT code, 3 runs (61 atoms): 17 to 29 s each on one H100.", "rev-vdW-DF2 relaxation of a clean slab, 2 runs (60 atoms): 60 to 90 s each on 16 vCPUs (AMD EPYC).", "rev-vdW-DF2 single point of a clean slab, with the search for lower states, in the DFT code (60 atoms): 99 s on 16 vCPUs (AMD EPYC).", "rev-vdW-DF2 states of a free atom in the DFT code (1 atoms): 130 s on 8 vCPUs (AMD EPYC).", "rev-vdW-DF2 points that settle a minimum, and its search for lower states, in the DFT code, 2 runs (61 atoms): 27 to 45 s each on one H100.", "rev-vdW-DF2 points that settle a saddle, and its search for lower states, in the DFT code, 3 runs (61 atoms): 30 to 39 s each on one H100.", "PBEsol relaxation of a clean slab, 2 runs (60 atoms): 11 to 75 s each on 16 vCPUs (AMD EPYC).", "PBEsol single point of a clean slab, with the search for lower states, in the DFT code (60 atoms): 97 s on 16 vCPUs (AMD EPYC).", "PBEsol states of a free atom in the DFT code (1 atoms): 37 s on 8 vCPUs (AMD EPYC).", "PBEsol points that settle a minimum, and its search for lower states, in the DFT code, 2 runs (61 atoms): 22 to 23 s each on one H100.", "PBEsol points that settle a saddle, and its search for lower states, in the DFT code, 3 runs (61 atoms): 28 to 31 s each on one H100.", "HSE06+D3(BJ) single point of a clean slab, with the search for lower states, in the DFT code (60 atoms): 39 s on one H200.", "HSE06+D3(BJ) states of a free atom in the DFT code (1 atoms): 141 s on 8 vCPUs (AMD EPYC 9755).", "HSE06+D3(BJ) single point of a clean slab, for its band edges, in the DFT code (60 atoms): 11 s on one H200.", "HSE06+D3(BJ) single points, with the search for lower states, in the DFT code (61 atoms): 151 s on one H100."]}